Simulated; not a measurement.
{"formula": "CsMnCl3", "space_group": "R-3m", "property": "band gap and magnetic moments under pressure", "method": {"name": "r²SCAN+U+rVV10 (U = 1.7 eV on Mn), from cells of slightly less and more volume with the shape and atoms relaxed, at 0 K", "program": "dft", "known_error": "In our tests of r²SCAN on nine mostly stiff crystals without moments, the gap's dE/d ln V was on average 1.0 eV from the measured one and its dE/dP 7 meV per GPa, though a soft crystal's error per GPa can be many times that, and those tests say nothing of a magnet's slopes."}, "notes": ["The remaining notes are on the crystal's structure and ground state.", "In our tests on five chlorides and bromides, the gap in r²SCAN with a U was up to 1.5 eV too narrow.", "r²SCAN+U+rVV10 can choose the wrong magnetic order, or give one to a crystal that really has none."], "values": {"gap_slope_with_pressure_meV_per_GPa": -48.4, "gap_slope_with_log_volume_eV": 1.19, "least_direct_gap_slope_with_log_volume_eV": 1.19, "log_moment_slope_with_log_volume": 0.07, "hydrostatic_bulk_modulus_GPa": 24.6}, "structure": {"cell": {"a": 7.239, "c": 27.267}, "sites": [["Cs", "3a", 0, 0, 0], ["Cs", "6c", 0, 0, 0.2196], ["Mn", "3b", 0, 0, 0.5], ["Mn", "6c", 0, 0, 0.3844], ["Cl", "9e", 0.5, 0, 0], ["Cl", "18h", 0.1596, 0.8404, 0.5571]], "relaxed_in": "r²SCAN+U+rVV10 (U = 1.7 eV on Mn)", "starting_structure": "a measured one from the Crystallography Open Database"}, "ground_state": {"method": "r²SCAN+U+rVV10", "program": "dft", "energy_above_hull_meV_per_atom": 0, "band_gap_eV": 4.49, "magnetic_order": "antiferromagnetic"}, "notes_on_the_results": {"notes": ["With 2% less and more volume (steps of 0.02 in ln V), and the shape and atoms relaxed, in the same magnetic order, the pressure changes by +0.52 and −0.47 GPa, which is a bulk modulus of 24.6 GPa. Each 1% of volume changes a by 0.37% and c by 0.26%.", "The r²SCAN+U+rVV10 gap changes by −26 meV when squeezed and by +22 meV when stretched, so dE/d ln V is 1.19 eV and dE/dP is −48.4 meV per GPa.", "The gap stays direct, so the least direct gap has nearly the same slope.", "The integral of the spin density's size, which is 0.97 μB per atom, changes by −0.14% when squeezed and by +0.13% when stretched, so d ln m/d ln V is 0.07."]}, "run_times": {"this_property": ["r²SCAN+U+rVV10 relaxation in a fixed cell, 5 runs (30 atoms, 50 k-points, spin-polarised): from 19 s (1 step) to 49 s (4 steps) on 16 vCPUs (AMD EPYC), summing to 3.0 min.", "r²SCAN+U+rVV10 single point with band energies, 3 runs (30 atoms, 50 k-points, bands at 8 k-points, spin-polarised): 20 to 22 s each on 16 vCPUs (AMD EPYC), summing to 63 s.", "Together these used 65 vCPU-minutes."]}}